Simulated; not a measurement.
{"formula": "Lu2V2O7", "space_group": "Fd-3m", "property": "a calculation that gave no result", "of": {"calculation": "magnetocrystalline anisotropy", "settings": {"functional": "r2SCAN", "self-consistent": false}}, "method": {"name": "magnetocrystalline anisotropy, for the crystal as relaxed in r²SCAN+U (U = 1 eV on V)", "program": "dft"}, "notes": ["The remaining notes are on the crystal's structure and ground state.", "r²SCAN+U can choose the wrong magnetic order, or give one to a crystal that really has none.", "A U can give moments to a compound with one d electron that really has none, as it does the metal SrVO₃, and VO₂, whose ions really pair."], "structure": {"origin_choice": 2, "cell": {"a": 9.905}, "sites": [["Lu", "16c", 0, 0, 0], ["V", "16d", 0.5, 0.5, 0.5], ["O", "8a", 0.125, 0.125, 0.125], ["O", "48f", 0.4178, 0.125, 0.125]], "relaxed_in": "r²SCAN+U (U = 1 eV on V)", "starting_structure": "a calculated one from the Materials Project"}, "ground_state": {"method": "r²SCAN+U", "program": "dft", "energy_above_hull_meV_per_atom": 35, "magnetic_order": "ferromagnetic"}, "notes_on_the_results": {"notes": ["No orbital moments are given, since r²SCAN loses the gap that the crystal has in its ground state. The finest k-mesh has 216 points, with a smearing of 0.1 eV. By its cubic symmetry the crystal has no anisotropy of second order."]}, "run_times": {"this_calculation": ["r²SCAN single point with force-theorem magnetic anisotropy, stopped by an error (22 atoms, 4×4×4 k-mesh, spin-polarised): 22 s on 16 vCPUs (AMD EPYC).", "r²SCAN single point, 2 runs (22 atoms, spin-polarised): 54 s (4×4×4 k-mesh) and 93 s (6×6×6 k-mesh) on 4 vCPUs (Intel Xeon).", "Together these used 16 vCPU-minutes."]}}